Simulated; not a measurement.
{"title": "The residual resistivity of Ru (hcp) with Nb on sites of Ru, 3.1 for each 100 of all its sites", "composition, at.%": {"Ru": 96.9, "Nb": 3.1}, "the perfect crystal": "Ru (hcp), P6_3/mmc (194)", "series": ["The residual resistivity of Ru (hcp) with Nb on sites of Ru", "The residual resistivity of Ru (hcp) with defects, about 3 for each 100 of all the crystal's sites", "The residual resistivity of metals with Nb on sites of the host, about 3 for each 100 of all the crystal's sites"], "method": "The Kubo–Greenwood formula, summed by our own script on the levels and velocities of plane-wave PAW DFT in VASP 6.6.1, in r²SCAN, PBEsol and LDA, all on structures that PBEsol relaxed at 400 eV on 2×2×2 k-points. Each method has one self-consistent run on each cell, on 8 other inequivalent k-points, at 400 eV, with a Gaussian smearing of 0.1 eV and the PBE PAW datasets Nb_pv and Ru. The runs have no spin, and no moments were tried. A periodic cell conducts perfectly by itself, so each one's conductivity, as a mean over directions, was summed with an added scattering rate η of 0.1 to 0.5 eV (a Lorentzian's half width), and fitted to 1/(ρ + aη) + cη. The result is the cells' mean ρ, and the extrapolation is our own. The atoms are at rest, so it leaves out phonons, as well as grain boundaries, surfaces, spin–orbit coupling and localisation beyond the cell.", "structures found by": "Three supercells of different shapes each had 192 Ru sites. In each, 6 random Ru atoms were replaced by Nb. Each cell was shaken and relaxed on the learned potential PET-MAD, and PBEsol then relaxed its atoms and its cell. The disorder is frozen in, and wasn't annealed. We didn't calculate whether the crystal would hold so much, or would hold it in this form, so a real film may instead have other defects, clusters or a second phase.", "our tests": "We compared about 680 of our results with about 3 defects for each 100 sites, in PBEsol, with the dilute limit by another method and program, which they needn't match exactly. In hosts with ample carriers, about 530 defects with no spin gave a median of 0.99 times that limit, with four fifths between 0.78 and 1.22 times, and all between 0.3 and 2.5. Another 70 weak scatterers, whose limit is under 5 µΩ·cm, gave 0.8 to 2.3 times, and 34 that were run with spin 0.2 to 1.9. In semimetals and other hosts with few carriers, 46 gave 0.1 to 3.3 times. That leaves out the cases that we call unresolved and ten whose guests lay in another place, and no larger amount was compared. The functionals share these errors, so their spread is no bound on them.", "lab check": "This method narrowly passed its lab check on crystals. r²SCAN (or PBEsol, for three with moments) was off by a factor of 1.32 on average, where our limit for passing is 1.35, against the measured residual resistivities of 21 crystals with 2 to 26% of vacancies or solutes. It gave 0.6 to 1.3 times the measured value, but 3.5 times for one nitride whose perfect crystal is unstable. It put in the right order all ten pairs that differ only in amount, and whose measured values differ by over 20%. None had interstitials or exchanged atoms, and none was of NiAl, TiN, Ru, Mo, Rh or Ir.", "results": {"r²SCAN": {"the residual resistivity, in µΩ·cm": 7.7, "the same from each cell alone, µΩ·cm": [8.3, 7.7, 7.2], "the same from η of 0.2 to 0.6 eV, µΩ·cm": 8.5, "the same for the perfect crystal, which should give zero, µΩ·cm": 0.3, "states at the Fermi level, per eV and atom": 0.78, "the perfect crystal's states there": 0.83}, "PBEsol": {"the residual resistivity, in µΩ·cm": 7.5, "the same from each cell alone, µΩ·cm": [8.0, 7.6, 7.0], "the same from η of 0.2 to 0.6 eV, µΩ·cm": 8.3, "the same for the perfect crystal, which should give zero, µΩ·cm": 0.3, "states at the Fermi level, per eV and atom": 0.81, "the perfect crystal's states there": 0.85}, "LDA": {"the residual resistivity, in µΩ·cm": 7.5, "the same from each cell alone, µΩ·cm": [8.0, 7.4, 7.0], "the same from η of 0.2 to 0.6 eV, µΩ·cm": 8.3, "the same for the perfect crystal, which should give zero, µΩ·cm": 0.3, "states at the Fermi level, per eV and atom": 0.81, "the perfect crystal's states there": 0.86}}, "the methods' range, as % of their mean": 3, "the resistivity over the number of defects for each 100 of all the sites, µΩ·cm": {"r²SCAN": 2.5, "PBEsol": 2.4, "LDA": 2.4}, "each element's rough share of the states at the Fermi level within the atoms' spheres, in r²SCAN, %": {"Ru": 98, "Nb": 2}, "the relaxed cells, in PBEsol": {"density, g/cm³": 12.5, "the perfect crystal's density, g/cm³": 12.7, "swelling over the perfect crystal with as many sites, % by volume (unsure by 0.5 points or more)": 1.0, "the largest principal strain of any cell against the perfect crystal, at equal volumes, % (unsure by up to 2 points)": 0.1, "rms move of the atoms from their sites, Å": 0.03, "shortest and typical distance from an atom of the first element to the nearest of the second, Å": {"Nb–Nb": [2.75, 3.72], "Nb–Ru": [2.6, 2.66], "Ru–Ru": [2.58, 2.62]}}, "the first cell": {"vectors, Å": [[5.389, -9.334, -8.51], [10.777, 0.0, 8.51], [-5.39, -9.336, 8.511]], "atoms, Å": [["Nb", 0.0, -7.79, 1.07], ["Nb", 6.74, -8.53, -0.98], ["Nb", 6.73, -10.14, -3.27], ["Nb", 5.4, -1.56, 3.2], ["Nb", 8.07, -3.1, 5.3], ["Nb", 1.34, -3.89, -1.06], ["Ru", 1.34, -14.78, 1.06], ["Ru", 2.69, -15.54, 3.17], ["Ru", 0.01, -12.45, 1.06], ["Ru", 1.35, -13.23, 3.19], ["Ru", 0.0, -12.44, 5.3], ["Ru", 1.36, -13.22, 7.43], ["Ru", -1.34, -10.12, 5.32], ["Ru", 0.0, -10.89, 7.45], ["Ru", -2.7, -7.76, 5.33], ["Ru", -1.34, -8.55, 7.43], ["Ru", 2.7, -17.1, 1.04], ["Ru", 4.03, -17.86, 3.19], ["Ru", 4.05, -14.77, 5.31], ["Ru", 5.39, -15.55, 7.44], ["Ru", 2.7, -12.46, 1.07], ["Ru", 4.04, -13.22, 3.19], ["Ru", 2.7, -12.44, 5.32], ["Ru", 4.04, -13.21, 7.44], ["Ru", 1.36, -10.15, 1.06], ["Ru", 2.69, -10.9, 3.2], ["Ru", 1.34, -10.12, 5.33], ["Ru", 2.7, -10.89, 7.44], ["Ru", 1.36, -10.1, 9.53], ["Ru", 2.73, -10.87, 11.66], ["Ru", 1.36, -8.57, 3.22], ["Ru", 0.0, -7.79, 5.31], ["Ru", 1.34, -8.54, 7.44], ["Ru", 0.0, -7.78, 9.57], ["Ru", 1.36, -8.52, 11.69], ["Ru", -1.37, -5.45, 5.33], ["Ru", -0.01, -6.23, 7.45], ["Ru", 4.04, -14.78, 1.06], ["Ru", 5.39, -15.55, 3.19], ["Ru", 2.69, -12.45, -3.19], ["Ru", 4.04, -13.23, -1.05], ["Ru", 6.74, -14.77, 5.32], ["Ru", 8.09, -15.55, 7.44], ["Ru", 5.39, -12.46, 1.08], ["Ru", 6.74, -13.22, 3.19], ["Ru", 5.39, -12.45, 5.32], ["Ru", 6.74, -13.22, 7.45], ["Ru", 5.4, -12.44, 9.56], ["Ru", 6.74, -13.23, 11.7], ["Ru", 4.01, -10.11, -3.19], ["Ru", 5.35, -10.92, -1.03], ["Ru", 4.05, -10.12, 1.07], ["Ru", 5.38, -10.9, 3.21], ["Ru", 4.05, -10.11, 5.32], ["Ru", 5.39, -10.89, 7.45], ["Ru", 4.05, -10.11, 9.55], ["Ru", 5.39, -10.88, 11.69], ["Ru", 2.7, -7.78, -3.21], ["Ru", 4.02, -8.57, -1.07], ["Ru", 2.72, -7.78, 1.07], ["Ru", 4.04, -8.58, 3.21], ["Ru", 2.7, -7.79, 5.34], ["Ru", 4.04, -8.56, 7.45], ["Ru", 2.7, -7.77, 9.57], ["Ru", 4.04, -8.55, 11.7], ["Ru", 8.09, -17.1, 5.32], ["Ru", 9.42, -17.88, 7.45], ["Ru", 1.37, -5.44, 1.11], ["Ru", 2.7, -6.24, 3.21], ["Ru", 1.35, -5.45, 5.34], ["Ru", 2.69, -6.23, 7.45], ["Ru", 6.74, -14.78, 1.07], ["Ru", 8.09, -15.55, 3.19], ["Ru", -0.02, -3.1, 1.09], ["Ru", 1.35, -3.88, 3.19], ["Ru", 5.37, -12.49, -3.19], ["Ru", 6.73, -13.21, -1.07], ["Ru", 9.43, -14.78, 9.57], ["Ru", 0.0, -15.55, 3.17], ["Ru", 8.08, -12.45, 5.32], ["Ru", 9.43, -13.22, 7.45], ["Ru", 8.08, -12.45, 9.57], ["Ru", -1.34, -13.23, 3.17], ["Ru", 6.74, -10.15, 1.1], ["Ru", 8.09, -10.89, 3.21], ["Ru", 6.73, -10.12, 5.31], ["Ru", 8.08, -10.89, 7.44], ["Ru", 6.74, -10.11, 9.57], ["Ru", 8.07, -10.89, 11.69], ["Ru", 6.74, -10.12, 13.83], ["Ru", -2.69, -10.87, 7.43], ["Ru", 5.36, -7.75, -3.22], ["Ru", 5.36, -7.77, 1.11], ["Ru", 6.74, -8.57, 3.19], ["Ru", 5.38, -7.78, 5.32], ["Ru", 6.72, -8.56, 7.44], ["Ru", 5.38, -7.78, 9.58], ["Ru", 6.74, -8.55, 11.71], ["Ru", 5.38, -7.77, 13.83], ["Ru", -4.05, -8.55, 7.45], ["Ru", 4.03, -5.44, -3.2], ["Ru", 5.37, -6.19, -1.07], ["Ru", 4.03, -5.44, 1.06], ["Ru", 5.4, -6.22, 3.2], ["Ru", 4.04, -5.46, 5.32], ["Ru", 5.38, -6.23, 7.46], ["Ru", 4.04, -5.45, 9.58], ["Ru", 5.39, -6.22, 11.71], ["Ru", 9.43, -14.77, 5.32], ["Ru", 10.78, -15.54, 7.44], ["Ru", -2.67, -12.44, 5.28], ["Ru", 4.06, -3.89, -1.08], ["Ru", 2.71, -3.1, 1.08], ["Ru", 4.02, -3.93, 3.2], ["Ru", 2.71, -3.15, 5.32], ["Ru", 4.03, -3.9, 7.48], ["Ru", 8.08, -12.46, 1.08], ["Ru", 9.43, -13.23, 3.2], ["Ru", 1.34, -0.78, 1.06], ["Ru", 2.69, -1.57, 3.15], ["Ru", 8.11, -10.92, -1.02], ["Ru", -0.01, -17.11, 1.05], ["Ru", 6.74, -8.52, -5.35], ["Ru", 10.77, -12.45, 5.32], ["Ru", 1.34, -13.23, -1.06], ["Ru", 9.43, -10.11, 1.08], ["Ru", 10.77, -10.89, 3.19], ["Ru", 9.43, -10.13, 5.31], ["Ru", 10.77, -10.89, 7.45], ["Ru", 9.42, -10.15, 9.57], ["Ru", 0.0, -10.89, 3.19], ["Ru", 8.11, -7.75, -3.21], ["Ru", 9.47, -8.56, -1.05], ["Ru", 8.11, -7.76, 1.11], ["Ru", 9.44, -8.57, 3.21], ["Ru", 8.08, -7.78, 5.31], ["Ru", 9.41, -8.58, 7.42], ["Ru", 8.05, -7.78, 9.57], ["Ru", -1.37, -8.57, 3.22], ["Ru", 1.35, -14.79, 5.31], ["Ru", 8.11, -6.18, -1.07], ["Ru", 6.75, -5.46, 1.04], ["Ru", 8.08, -6.21, 3.21], ["Ru", 6.73, -5.48, 5.33], ["Ru", 8.09, -6.22, 7.45], ["Ru", 6.74, -5.45, 9.59], ["Ru", 8.08, -6.23, 11.69], ["Ru", 12.12, -14.78, 5.32], ["Ru", 2.69, -15.55, -1.07], ["Ru", 5.39, -3.12, 1.02], ["Ru", 6.74, -3.94, 3.15], ["Ru", 5.35, -3.13, 5.36], ["Ru", 6.72, -3.9, 7.49], ["Ru", 10.76, -12.44, 1.08], ["Ru", 12.12, -13.22, 3.2], ["Ru", -1.36, -10.09, 9.54], ["Ru", 9.45, -10.08, -3.15], ["Ru", 10.78, -10.89, -1.07], ["Ru", 12.11, -10.13, 5.31], ["Ru", 2.69, -10.9, -1.06], ["Ru", 10.78, -7.78, 1.07], ["Ru", 12.13, -8.56, 3.19], ["Ru", 10.78, -7.78, 5.33], ["Ru", 1.36, -8.57, -1.09], ["Ru", 9.43, -5.45, 1.06], ["Ru", 10.78, -6.23, 3.17], ["Ru", 9.44, -5.47, 5.31], ["Ru", 10.75, -6.23, 7.42], ["Ru", 9.4, -5.43, 9.58], ["Ru", -0.01, -6.21, 3.24], ["Ru", 2.69, -12.44, 9.59], ["Ru", 9.45, -3.9, 3.14], ["Ru", 9.4, -3.91, 7.47], ["Ru", 8.07, -3.1, 9.57], ["Ru", -1.36, -3.9, 3.21], ["Ru", 6.74, -0.73, 5.36], ["Ru", 8.09, -1.54, 7.48], ["Ru", 12.12, -10.11, 1.08], ["Ru", 13.47, -10.89, 3.19], ["Ru", 5.39, -17.11, 5.31], ["Ru", 12.13, -8.54, -1.05], ["Ru", 13.48, -7.77, 1.06], ["Ru", 4.05, -8.56, -5.32], ["Ru", 6.74, -14.78, 9.57], ["Ru", 13.48, -6.22, 3.18], ["Ru", 12.13, -5.47, 5.27], ["Ru", 2.71, -6.25, -1.06], ["Ru", 10.79, -3.09, 5.27], ["Ru", 4.06, -10.08, 13.82], ["Ru", 10.76, -1.52, 7.44], ["Ru", 14.81, -10.09, 1.07], ["Ru", 5.35, -10.9, -5.35]]}, "run_times": ["relaxations with the learned potential PET-MAD, and not DFT, 4 runs (192 atoms): 26 to 36 s each on 4 vCPUs (AMD EPYC).", "PBEsol relaxation, in VASP, 4 runs (192 atoms): 1,174 to 2,777 s each on 32 vCPUs (AMD EPYC, Intel Xeon).", "r²SCAN single point with optical matrix elements, in VASP, 6 runs (192 atoms): 1,785 to 8,695 s each on 32 vCPUs (AMD EPYC, Intel Xeon).", "PBEsol single point with optical matrix elements, in VASP, 6 runs (192 atoms): 1,512 to 3,637 s each on 32 vCPUs (AMD EPYC, Intel Xeon).", "LDA single point with optical matrix elements, in VASP, 6 runs (192 atoms): 1,938 to 3,995 s each on 32 vCPUs (AMD EPYC)."]}